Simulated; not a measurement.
{"formula": "Zr3PtAl3", "space_group": "Cmcm", "property": "Bader charges", "method": {"name": "r²SCAN, with Bader's analysis of an all-electron density by linearised augmented plane waves (LAPW), on the structure that was relaxed by PAW", "program": "The DFT code, after a first analysis in the DFT code", "known_error": "LAPW is used since a first analysis by PAW showed a very flat density between the atoms. There a small change of the density can create, remove or multiply the electrons outside the atoms, and the DFT code warns that even a small error or strain can change an atom's charge by over 1 e. We give no figure for LAPW's own error, and these values are for one functional, one volume and one k-mesh, and for its default basis. A larger basis can still change or remove a faint maximum."}, "notes": ["Sites are numbered by element in the order of the structure's list, and are given only where an element's atoms differ by 0.05 e or more.", "A Bader charge is not an oxidation state: in a salt it's usually smaller, and in an alloy it also counts how the atoms share the space.", "Our own script averages the atoms' charges, and gives any maximum of the density on a bond between two like atoms of a non-metal or metalloid to those atoms.", "Electrons between the atoms, as in an electride, count as an atom's unless the density has a maximum there.", "The values leave out spin–orbit coupling."], "values": {"mean_charges_e": {"Zr": 1.22, "Pt": -3.18, "Al": -0.16}, "charges_of_unlike_sites_e": {"Zr1": 1.09, "Zr2": 1.28, "Al1": -0.46, "Al2": -0.01}, "mean_basin_volumes_Å3": {"Zr": 17.0, "Pt": 30.5, "Al": 16.7}}, "structure": {"cell": {"a": 3.544, "b": 10.66, "c": 13.947}, "sites": [["Zr", "4c", 0, 0.0059, 0.25], ["Zr", "8f", 0, 0.3044, 0.5946], ["Pt", "4a", 0, 0, 0], ["Al", "4c", 0, 0.2736, 0.25], ["Al", "8f", 0, 0.4137, 0.1018]], "relaxed_in": "r²SCAN", "starting_structure": "a calculated one from the Alexandria database"}, "ground_state": {"method": "r²SCAN", "program": "dft", "energy_above_hull_meV_per_atom": 91, "magnetic_order": "none"}, "notes_on_the_results": {"notes": ["LAPW finds no maxima of the density that belong to no atom, but a small change of the density could create some.", "A run by PAW on the same build, with a cutoff of 700 eV, has no electrons outside the atoms, and the same charges within 0.02 e."]}, "run_times": {"this_property": ["r²SCAN single point with Bader charges (14 atoms, 384 k-points): 26 s on 16 vCPUs (AMD EPYC).", "r²SCAN all-electron LAPW single point with Bader charges (14 atoms, 384 k-points): 14 min on 4 vCPUs (Intel Xeon).", "r²SCAN single point with Bader charges (14 atoms, 384 k-points, 700 eV cutoff): 55 s on 4 vCPUs (Intel Xeon).", "Together these used 65 vCPU-minutes."]}}